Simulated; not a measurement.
{"formula": "Ba3Pt2Zn4", "space_group": "C2/m", "property": "plasma frequency and Fermi velocity", "method": {"name": "r²SCAN", "program": "The DFT code and BoltzTraP2 26.3.1", "known_error": "In our tests on 28 metals, its plasma frequencies missed the measured ones by 13% in the median and were mostly too high, most of all in the magnets Fe and FeSn, at 1.7 and 2.6 times the measured."}, "notes": ["BoltzTraP2 interpolated the bands from 5305 irreducible k-points. The sums over the Fermi surface are at 300 K, without spin–orbit coupling. The plasma frequency is Drude's, unscreened. All electrons are taken to have one mean free path λ, which isn't calculated. Correlations that make electrons heavier are left out."], "values": {"plasma_frequency_eV": 3.72, "rms_fermi_velocity_1e5_m_per_s": 4.47, "resistivity_times_mean_free_path_1e-16_ohm_m2": 17.9, "lowest_plasma_frequency_eV": 3.19, "highest_plasma_frequency_eV": 4.08, "resistivity_times_mean_free_path_along_best_axis_1e-16_ohm_m2": 16.0, "resistivity_times_mean_free_path_along_worst_axis_1e-16_ohm_m2": 21.9}, "structure": {"cell": {"a": 12.167, "b": 4.425, "c": 9.125, "beta": 101.08}, "sites": [["Ba", "2a", 0, 0, 0], ["Ba", "4i", 0.33, 0, 0.343], ["Pt", "4i", 0.3866, 0, 0.7255], ["Zn", "4i", 0.0538, 0, 0.3781], ["Zn", "4i", 0.2781, 0, 0.9382]], "relaxed_in": "r²SCAN", "starting_structure": "a calculated one from the Alexandria database"}, "ground_state": {"method": "r²SCAN", "program": "dft", "energy_above_hull_meV_per_atom": 37, "magnetic_order": "none"}, "notes_on_the_results": {"notes": ["The plasma frequency is 4.08 eV along b, 3.83 along [10−1] and 3.19 at 17° from [101], with a root mean square of 3.72. On their own k-mesh, these sums have 0.71 states per eV and atom at the Fermi level.", "The resistivity times λ is 16.0 × 10⁻¹⁶ Ω m² at 10° from [10−1], 16.7 along b and 21.9 at 22° from the normal to the ab plane, with a harmonic mean of 17.9."]}, "run_times": {"this_property": ["r²SCAN single point with band energies, 11 runs (9 atoms, 200 k-points): from 14 s (bands at 104 k-points) to 66 s (bands at 1,768 k-points) on 16 vCPUs, summing to 6.0 min.", "BoltzTraP2, band interpolation and Boltzmann transport, 4 runs (9 atoms, 6 bands): from 4 s (104 irreducible k-points) to 14 s (1,690 irreducible k-points) on 4 vCPUs (AMD EPYC), summing to 27 s.", "BoltzTraP2, band interpolation and Boltzmann transport (9 atoms, 6 bands, 5,305 irreducible k-points): 83 s on 32 vCPUs (AMD EPYC).", "Together these used 2.4 vCPU-hours."]}}